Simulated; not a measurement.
{"formula": "SrLa2Se3", "space_group": "P-3m1", "property": "relaxed structure and formation energy", "method": {"name": "r²SCAN+rVV10", "program": "dft"}, "notes": ["A learned potential took the relaxation's first steps, and DFT finished it. No distortion of lower symmetry was looked for, except any that an order of spins or orbitals brings, so the crystal may be unstable against one.", "The hull is built from a list of measured and predicted phases of these elements, in the same method. Most of those were relaxed by a learned potential and then loosely by DFT, which in a few left the potential's cell as it was.", "The states at the Fermi level are averaged over about 0.1 eV.", "A label such as Se1 counts that element's sites, in the structure's order.", "The formation energy is relative to fcc Sr (ferromagnetic in r²SCAN+rVV10, unlike the real metal; the moments lower that metal by about 8 meV per Sr atom), double hcp La and trigonal Se.", "Our list of phases has no other structure of this formula, so none was compared."], "values": {"formation_energy_eV_per_atom": -2.294, "energy_above_hull_meV_per_atom": 18, "cohesive_energy_eV_per_atom": 5.38, "band_gap_eV": 0.0, "states_at_fermi_level_per_eV_per_atom": 0.39, "unenhanced_sommerfeld_coefficient_mJ_per_K2_per_mol_of_atoms": 0.91, "density_g_per_cm3": 5.79, "volume_Å3_per_atom": 28.79, "magnetic_order": "none", "dimensions_of_bonding": 3, "is_polar": false, "nearest_neighbours_Å": {"La–Se": 3.0, "Sr–Se": 3.09}, "neighbours": {"Sr": "6 Se at 3.09 Å [SrSe₆ octahedron]", "La": "6 Se (3 at 3.00 and 3 at 3.11 Å) [LaSe₆ octahedron]", "Se1": "6 La at 3.00 Å", "Se2": "3 Sr at 3.09 Å and 3 La at 3.11 Å"}, "lowest_mixture_of_other_formulas": [{"formula": "LaSe", "space_group": "Fm-3m", "share_of_atoms": 0.667, "formation_energy_eV_per_atom": -2.274, "structure_is_from": "the Materials Project"}, {"formula": "SrSe", "space_group": "Fm-3m", "share_of_atoms": 0.333, "formation_energy_eV_per_atom": -2.388, "structure_is_from": "the Materials Project"}], "energy_above_that_mixture_meV_per_atom": 18}, "structure": {"cell": {"a": 4.328, "c": 10.649}, "sites": [["Sr", "1a", 0, 0, 0], ["La", "2d", "1/3", "2/3", 0.3436], ["Se", "1b", 0, 0, 0.5], ["Se", "2d", "1/3", "2/3", 0.8296]], "relaxed_in": "r²SCAN+rVV10", "before_relaxation": {"source": "a calculated one from the Open Quantum Materials Database", "space_group": "P-3m1", "cell": {"a": 4.341, "c": 10.698}, "sites": [["Sr", "1a", 0, 0, 0], ["La", "2d", "1/3", "2/3", 0.343], ["Se", "1b", 0, 0, 0.5], ["Se", "2d", "1/3", "2/3", 0.8286]]}}, "notes_on_the_results": {"notes": ["Through its 6 Se, Sr shares edges with 6 Sr and 6 La, and corners with 6 La. Through its 6 Se, La shares edges with 3 Sr and 9 La, and corners with 3 Sr and 3 La (La–Se–La 180°).", "The relaxed crystal is itself among the listed phases, one from OQMD.", "No lower state came from starting with parallel spins. The first, coarse run had moments, which died in the relaxation."], "on_the_method": {"known_error": "On compounds with a large volume per atom in our tests, it missed measured formation enthalpies by 0.06 eV per atom and volumes by 1.7% on average. Its competing phases and elements may have used any of our builds. Put on one zero, their energies agreed within 0.13 meV per atom in nine of ten, but about one magnetic run in fifty ended in another state."}}, "run_times": {"relaxation_and_ground_state": ["The learned potential PET-MAD, first guess at the structure, which DFT may not use (6 atoms): 10 s on 4 vCPUs (Intel Xeon).", "r²SCAN+rVV10 single point, 5 runs (6 atoms): from 8 s (81 k-points, spin-polarised) to 14 s (576 k-points) on 4 vCPUs (AMD EPYC), summing to 54 s.", "r²SCAN+rVV10 relaxation, 2 runs (6 atoms, 243 k-points, spin-polarised, 4 steps): 10 to 13 s each on 16 vCPUs (AMD EPYC).", "r²SCAN+rVV10 single point with band energies (6 atoms, 243 k-points, bands at 139 k-points): 5 s on 16 vCPUs (AMD EPYC).", "Together these used 12 vCPU-minutes."]}}